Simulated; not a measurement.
{"title": "Electromigration barriers: the Cu vacancy on CuAl2(101)", "crystal": {"formula": "CuAl2", "structure": "θ phase", "space group": "I4/mcm (140)", "r²SCAN conventional cell's edges in Å, and its angles": [6.002, 6.002, 4.799, 90.0, 90.0, 90.0]}, "face": "A bare cut whose top atoms have shifted to the lowest form that was found within its own cell, 0.03 J/m² under the relaxed ideal cut in r²SCAN. The learned potentials PET-MAD and PET-OMat proposed such forms, and DFT relaxed their lowest few. There was no search for a wider reconstruction or for segregation. It has Al and Cu outermost. The face was chosen before that search, among relaxed ideal cuts. Of this plane's 3 cuts this was the lowest in r²SCAN, at the exact composition. Those cuts are all between whole layers. A face with only part of its top layer wasn't among them, and can be lower.", "method": "Plane-wave PAW DFT, in a periodic slab of 96 atoms, 8.5 Å thick, with its lowest layers held, about 15 Å of vacuum and a dipole correction, at the perfect crystal's lattice at 0 K, with no spin–orbit coupling or zero-point energy. The learned potential PET-MAD proposed the starting structures, and gives none of the values. Structures and vibrations are r²SCAN's, without spin, with 0.25 eV of Gaussian smearing and k-points about 0.21 Å⁻¹ apart. Energies are single points on an interpolated mesh that is twice as fine, extrapolated from 0.15 eV of smearing to none, each with a search for lower electronic and magnetic states at 0.26 Å⁻¹. PBEsol and RPBE take those structures, scaled to their own volumes of the crystal. The smooth cutoff's middle is 450 eV in r²SCAN and 360 eV in the others.", "lab_check": "This method missed its lab check. The main method differed from 11 measured barriers of a metal's own adatom, on faces of Al, Cu, Ir, Rh and W, by 22% on average (9 too high), and gave no value for 1 more. Our limit for passing is 20%. Vacancies, formation energies and compounds' faces are unchecked.", "our_tests": "In r²SCAN, on pure metals, larger slabs moved 47 defects' easiest barriers on average by 5% of their mean size (0.29 eV at most, and 8 by over 10%), their formation energies by 10% (0.22 eV, and 22), and 39 activation energies by 4% (0.28 eV, and 7). Denser k-points moved barriers and activation energies by under 1% on average, and δD's prefactor by up to twofold. Compounds' faces weren't tested so. A search can miss a lower form or route. ", "about": "As this defect travels it carries 1 Cu atom the other way. A migration barrier is the highest saddle of the lowest route found on which the defect advances without end, over the lowest form that has the same atoms, which needn't lie on that route. How much it carries depends on its number too, so the activation energy adds its formation energy, with atoms taken from or given to the bulk. That is an effective energy at 300 °C, with the chemical potentials that the bulk's single defects set at the exact composition. δD is its number per area in equilibrium, with its vibrations' entropy, times its diffusion coefficient and an atom's volume, on a terrace with no steps or thermal expansion. Neither δD nor the activation energy is given where it forms for under 0.15 eV in this slab, since a face with so cheap a defect wouldn't stay in this form. Rates are from classical harmonic transition-state theory, with the forms in equilibrium with each other, and are poor for barriers under about 0.15 eV. All methods use r²SCAN's vibrations of all the free atoms, in which any mode under 0.8 THz counts as that, but for a saddle's unstable one. Diffusion is that of a walk on the listed hops. A hop with no prefactor of its own takes that of r²SCAN's limiting one, and a form with no vibrations of its own takes the entropy of r²SCAN's lowest. The walk's count of parallel paths can be threefold off. The temperatures stand for a working chip, an accelerated test and the hottest step in making its wiring, at zero pressure. The current's force isn't calculated here. Lengths are in Å, volumes in Å³, charges in e and moments in μB. Bader charges are rough, and are left out where the program found their basins unstable.", "search": {"about": "The potential tried hops of near atoms of either element into an empty site, and of two in a chain where one alone fell back. The defect had to stay within about 5 Å across, with at most three further misplaced atoms or empty sites, and no deeper than 1.6 Å. It sought no saddle over 7 eV. r²SCAN screened the likely hops by single points, and refined the lowest routes by climbing-image elastic bands.", "on the potential": {"forms": 19, "elastic bands": 95}, "in r²SCAN": {"single points": 10, "relaxations": 1, "elastic bands": 0}}, "supercell": [[7.3883, -9.4601, 0.0], [7.2375, 9.4601, 0.0], [0.0, 0.0, 24.0]], "top layers of the clean face, in r²SCAN": {"Al": {"mean Bader charge": 0.83}, "Cu": {"mean Bader charge": -2.17}}, "forms, with energies over each method's lowest": [{"form": 1, "energy, eV": {"r²SCAN": 0.0, "PBEsol": 0.0, "RPBE": 0.0}, "in r²SCAN": {"parts": [{"part": "Cu vacancy", "site's depth under the top": 0.4, "neighbours": {"Al": "1 at 1.91, 1 at 2.19, 1 at 2.23, 1 at 2.57, 1 at 2.60, 1 at 2.64, 1 at 2.89", "Cu": "1 at 2.69"}, "neighbours in the perfect cell": {"Al": "1 at 2.36, 1 at 2.43, 1 at 2.44, 1 at 2.53, 1 at 2.57, 1 at 2.60, 1 at 2.90", "Cu": "1 at 2.65"}, "neighbours' mean Bader charges": {"Al": 0.55, "Cu": -2.69}}], "structure": {"elements, in order": "Al36Cu18Al30Cu11", "positions": [[9.3908, -6.6835, 6.5], [4.3601, 4.6179, 7.1804], [4.3601, 2.1927, 8.3741], [9.2307, -5.4262, 9.0546], [4.3648, 4.6215, 10.2482], [8.0543, -7.7274, 10.9287], [5.6967, -1.9535, 6.5], [8.0543, -0.1122, 7.1804], [8.0543, -2.5374, 8.3741], [5.5366, -0.6962, 9.0546], [8.059, -0.1086, 10.2482], [4.3602, -2.9974, 10.9287], [6.8778, 2.7766, 6.5], [9.2354, 4.6179, 7.1804], [9.2354, 2.1927, 8.3741], [6.7177, 4.0339, 9.0546], [9.2401, 4.6215, 10.2482], [5.5413, 1.7327, 10.9287], [8.0589, 7.5067, 6.5], [3.179, -0.1122, 7.1804], [3.179, -2.5374, 8.3741], [0.6613, -0.6962, 9.0546], [3.1837, -0.1086, 10.2482], [6.7224, 6.4628, 10.9287], [10.572, -1.9535, 6.5], [12.9296, -0.1122, 7.1804], [5.5412, 6.9228, 8.3741], [10.4119, -0.6962, 9.0546], [12.9343, -0.1086, 10.2482], [9.2355, -2.9974, 10.9287], [11.7531, 2.7766, 6.5], [6.8731, -4.8422, 7.1804], [6.8731, -7.2674, 8.3741], [4.3554, -5.4262, 9.0546], [6.8778, -4.8386, 10.2482], [10.4166, 1.7327, 10.9287], [0.7414, 0.579, 6.8402], [1.9225, 1.5015, 8.7143], [3.1036, 2.4239, 10.5885], [4.4356, -4.1511, 6.8402], [5.6167, -3.2286, 8.7143], [6.7978, -2.3062, 10.5885], [5.6167, 0.579, 6.8402], [6.7978, 1.5015, 8.7143], [7.9789, 2.4239, 10.5885], [6.7978, 5.3091, 6.8402], [7.9789, 6.2316, 8.7143], [1.9225, -2.3062, 10.5885], [9.3109, -4.1511, 6.8402], [10.492, -3.2286, 8.7143], [11.6731, -2.3062, 10.5885], [10.492, 0.579, 6.8402], [11.6731, 1.5015, 8.7143], [5.6166, -7.0362, 10.5885], [9.2836, -5.4668, 12.2053], [3.209, 1.1033, 12.6764], [8.1529, -7.7303, 13.751], [11.7233, -2.3891, 14.9891], [4.4552, -0.5116, 14.8054], [5.6238, -0.6977, 12.2009], [6.8879, -3.6573, 12.629], [4.4282, -3.0037, 13.7558], [8.0723, 2.288, 15.0292], [8.0692, -5.214, 14.8341], [6.7703, 4.0207, 12.2247], [8.0255, 1.0697, 12.6255], [5.6017, 1.7689, 13.8278], [1.9275, -2.4128, 15.0165], [9.3368, -0.5374, 14.7998], [0.7233, -0.6973, 12.1774], [9.2273, 5.8118, 12.6305], [6.7774, 6.4513, 13.7448], [3.0592, 2.8047, 14.835], [10.4523, 4.2532, 14.8108], [10.4663, -0.7097, 12.1798], [11.7053, -3.6379, 12.6331], [9.3926, -3.159, 13.8326], [5.6598, -7.1564, 15.0145], [5.4348, 4.3689, 14.828], [4.398, -5.4387, 12.1815], [12.9382, 1.0856, 12.6174], [10.4886, 1.7146, 13.7449], [6.8696, -2.4315, 15.0052], [14.2163, -0.4816, 14.8124], [4.3264, 3.3882, 12.5841], [8.0446, -1.4055, 12.6664], [6.9331, -0.0145, 14.6608], [9.1831, 3.3699, 12.607], [8.0433, 4.6771, 14.6278], [3.1304, -1.3531, 12.602], [2.0732, -0.018, 14.6329], [12.8844, -1.3438, 12.6055], [11.8231, 0.0007, 14.6404], [6.8015, -6.0957, 12.6195], [5.6954, -4.7659, 14.6368]]}}}], "hops, with energies likewise": [], "directions": {"along [-1-11]": "The search found no route that advances without end.", "across [-1-11]": "The search found no route that advances without end."}, "for reference, copper's vacancy on (111), calculated alike": {"migration barrier, eV": {"r²SCAN": 0.74, "PBEsol": 0.75, "RPBE": 0.63}, "activation energy, with its formation, eV": {"r²SCAN": 1.61, "PBEsol": 1.68, "RPBE": 1.35}}, "doubts": ["Some of these results are doubtful; see the notes after them."], "notes_on_the_results": {"doubts": ["In r²SCAN the Al vacancy on (101) forms for under 0.15 eV, so in equilibrium this face wouldn't stay in this form."]}, "run_times": ["r²SCAN relaxation of the crystal, and its stresses in each functional, in the DFT code (6 atoms): 61 s on 16 vCPUs (AMD EPYC).", "r²SCAN relaxation of the clean face in the DFT code (16 atoms): 10 s on 16 vCPUs (AMD EPYC).", "r²SCAN relaxation, 2 runs (95 to 96 atoms): 10 to 14 s each on one H100.", "r²SCAN single point, with a search for lower electronic states, in the DFT code, 2 runs (95 to 96 atoms): 25 s each on one H100.", "PBEsol single point, with a search for lower electronic states, in the DFT code, 2 runs (95 to 96 atoms): 15 to 19 s each on one H100.", "RPBE single point, with a search for lower electronic states, in the DFT code, 2 runs (95 to 96 atoms): 14 to 20 s each on one H100.", "r²SCAN vibrations in the DFT code (96 atoms): 72 s on one H100.", "search for forms and paths on a learned potential (95 atoms): 1,093 s on 16 vCPUs (AMD EPYC).", "r²SCAN single points on proposed structures in the DFT code, 2 runs (95 atoms): 16 to 21 s each on one H100.", "r²SCAN vibrations, for some of the atoms, in the DFT code, 3 runs (95 atoms): 106 to 131 s each on one H100."]}